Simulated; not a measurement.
{"formula": "SnNbO4", "space_group": "Cm", "property": "Bader charges", "method": {"name": "r²SCAN, with Bader's analysis of the density", "program": "our DFT code", "known_error": "In our tests on over 100 crystals, our DFT code's and VASP's mean charges of an element differed by 0.01 e in the median, and by about 0.3 e at most, in perchlorates, where our DFT code's match a calculation with all the electrons."}, "notes": ["Sites are numbered by element in the order of the structure's list, and are given only where an element's atoms differ by 0.05 e or more.", "A Bader charge is not an oxidation state: in a salt it's usually smaller, and in an alloy it also counts how the atoms share the space.", "Our own script averages the atoms' charges, and gives any maximum of the density on a bond between two like atoms of a non-metal or metalloid to those atoms.", "The values leave out spin–orbit coupling.", "The remaining notes are on the crystal's structure and ground state.", "The gap in r²SCAN is typically 20 to 30% too narrow, by our tests."], "values": {"mean_charges_e": {"Sn": 2.05, "Nb": 2.89, "O": -1.23}, "charges_of_unlike_sites_e": {"Sn1": 1.49, "Sn2": 2.61, "O1": -1.24, "O2": -1.16, "O3": -1.22, "O4": -1.22, "O5": -1.29, "O6": -1.24, "O7": -1.19, "O8": -1.32}, "mean_basin_volumes_Å3": {"Sn": 15.1, "Nb": 9.2, "O": 13.8}}, "structure": {"cell": {"a": 13.219, "b": 3.832, "c": 6.277, "beta": 92.77}, "sites": [["Sn", "2a", 0, 0, 0], ["Sn", "2a", 0.4258, 0, 0.5137], ["Nb", "2a", 0.1408, 0, 0.5001], ["Nb", "2a", 0.2807, 0, 0.9718], ["O", "2a", 0.1363, 0, 0.8231], ["O", "2a", 0.1887, 0, 0.2219], ["O", "2a", 0.2797, 0, 0.6095], ["O", "2a", 0.3797, 0, 0.2095], ["O", "2a", 0.4414, 0, 0.8373], ["O", "2a", 0.5977, 0, 0.4812], ["O", "2a", 0.7957, 0, 0.9326], ["O", "2a", 0.9764, 0, 0.5171]], "relaxed_in": "r²SCAN", "starting_structure": "a calculated one from the Alexandria database"}, "ground_state": {"method": "r²SCAN", "program": "our DFT code", "energy_above_hull_meV_per_atom": 103, "magnetic_order": "none"}, "run_times": {"this_property": ["Our DFT code, r²SCAN single point with Bader charges (12 atoms, 240 k-points): 27 s on 4 vCPUs (AMD EPYC)."]}}